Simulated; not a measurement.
{"formula": "AgCuVO4", "space_group": "Pnma", "property": "a calculation that gave no result", "of": {"calculation": "the dielectric response"}, "method": {"name": "the dielectric response, for the crystal as relaxed in r²SCAN", "program": "dft"}, "notes": ["Perturbation theory here doesn't take r²SCAN with spin. So this calculation moves atoms for the vibrations and the Born charges, and takes the electronic permittivity from HSE06, or failing that from PBEsol. It also repeats the whole in PBEsol, for comparison.", "The remaining notes are on the crystal's structure and ground state.", "r²SCAN binds monovalent Cu in oxides too weakly against divalent Cu and the metal, by about 0.1 eV for each Cu atom in our test against measurement. So it makes Cu₂O unstable against CuO and Cu, though the real one is stable.", "r²SCAN can choose the wrong magnetic order, or give one to a crystal that really has none."], "caution": "The crystal's structure or ground state is in some doubt; see the notes after the results.", "structure": {"cell": {"a": 9.169, "b": 6.763, "c": 5.381}, "sites": [["Ag", "4c", 0.1385, 0.25, 0.4799], ["Cu", "4a", 0, 0, 0], ["V", "4c", 0.31, 0.25, 0.9369], ["O", "4c", 0.1132, 0.25, 0.9222], ["O", "4c", 0.3716, 0.25, 0.2305], ["O", "8d", 0.1247, 0.5483, 0.2792]], "relaxed_in": "r²SCAN", "starting_structure": "a calculated one from the Materials Project"}, "ground_state": {"method": "r²SCAN", "program": "dft", "energy_above_hull_meV_per_atom": 11, "magnetic_order": "antiferromagnetic"}, "notes_on_the_results": {"notes": ["It was stopped before it finished.", "The remaining notes are on the crystal's structure and ground state.", "Without a U, the gap in r²SCAN of a compound with moments on an open d shell can be several times too narrow."]}, "run_times": {"this_calculation": ["r²SCAN finite-difference Γ-point phonons with their ground state, unfinished (56 atoms, 54 k-points, spin-polarised): 5.5 h on 16 vCPUs (AMD EPYC)."]}}